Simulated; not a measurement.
{"film": "amorphous In–Ga–Zn oxide (In:Ga:Zn = 1:3:2)", "defect": "an oxygen vacancy", "series": "Oxygen vacancies in amorphous In–Ga–Zn oxide (In:Ga:Zn = 1:3:2), from site to site", "method": "Plane-wave PAW DFT in our DFT code, at the one k-point (¼, ¼, ¼) and at the film's own fixed lattice. r²SCAN found the structures, with the middle of a smooth cutoff at 330 eV in the searches and then at 540 eV. HSE06, DD-PBE0 and HISS are single points at those structures, at 510 eV. DD-PBE0 has 1/ε∞ = 0.294 of exact exchange, by the film's calculated ε∞, and HISS is a double range-separated hybrid. An even number of electrons was relaxed without spin, and then tested for a lower magnetic state in r²SCAN, but in the hybrids only at saddles with a narrow gap. \"HSE06, relaxed\" is no single point, but has each structure converged again in HSE06. At each charge DFT relaxed starting structures about the site, and for a full shell that stayed there a learned potential proposed more. The lowest form at the site was taken, which needn't be the lowest in the cell. Where hops were searched, it then settled, step by step, into any lower minimum that it reaches with its electrons kept, either over less than 0.2 eV or, if that minimum is no hop away, by a way no higher than its lowest hop. Values are for the settled form unless they say otherwise. A vacancy lies at that O site of the perfect film which is left over when all O are matched to those by the least movement, so it can move while trapped electrons stay on some of the same metals. An ionised one often settles at another site, and its main level then includes that move. Annealing, which wasn't done, would let an ionised one find lower sites and the glass close up further about it, and so raise its levels. A formation energy has the Fermi level at the conduction edge, counts O from ½O₂ and H from ½H₂ at rest, and has Kumagai and Oba's correction for a charge's images. A level (q/q′) is the Fermi level at which those charges tie. Levels are counted from the same method's conduction edge in the perfect cell, with its atoms at rest, so a negative one is in the gap and a positive one in the band. That edge is at Γ, from a 2×2×2 mesh. Electrons that spread over more than a quarter of the atoms are the band's, and give no value. Atoms' shares and charges, lengths and harmonic wavenumbers are r²SCAN's. A free energy adds the ideal gas and three modes for each atom that comes or goes, and no other change in the film's vibrations or edges. To see whether the glass itself had relaxed, each full shell's form was undone, with any missing O put back in the best of up to 25 holes. A form one hop away wasn't, and may include such a gain. It's the end of one of the lowest few hops, and others may end lower. In, Ga and Zn count as bonded to O within 2.65, 2.35 and 2.5 Å, and to H within 2.45, 2.2 and 2.25. A bond to O is broken or made if it passes that by 0.15 Å on both sides. Coordinates are in Å from the O, the vacant site, the H or the middle of two H.", "film's_making": "The film is modelled by 8 cubic, periodic and stoichiometric cells of 168 atoms, with no surface and no hydrogen of their own. A learned potential cooled each from a melt, at 10 K/ps from 1,900 to 700 K, at no pressure. r²SCAN relaxed the cells to zero pressure, though a cube keeps a shear stress of about 1 GPa, and aged them: it put a vacancy (neutral, and +2) or a proton at each O, or a hydride beside each metal atom, relaxed, undid that and relaxed again, and kept any form that was over 0.04 eV lower with no O–O or metal–metal bond. A wider search can still find lower ones. A sputtered or ALD film isn't made so, and its structure may differ.", "known_errors": "At 34 sites r²SCAN's search was repeated with twice the effort and another seed. Of their 60 forms, 49 kept their energy within 0.05 eV. Seven came out lower, by up to 0.4 eV (about 30% of r²SCAN's gap), and four higher, by up to 0.75. Forms in five compositions were relaxed again in cells eight times as large, in r²SCAN at the lower cutoff and with no new search. Some bare vacancies then gave their electrons to the band, and fell by 0.4 to 1.5 eV (30% of r²SCAN's gap or more), so the small cell can hold forms that a film wouldn't. They were all three neutral ones whose filled level lay within 0.3 eV of the conduction edge, three of 13 from there to 0.7, and seven of nine at +1 within 0.6, but none of 13 deeper forms. With electrons kept at the defect, 39 levels moved by 0.05 eV (root mean square; 4% of that gap), and 81 formation energies by 0.06, but 20 others, in which more than five atoms move over 0.5 Å, by 0.18 (15%). At the same structures, 16 r²SCAN levels differed in VASP by 0.04 eV, and 40 formation energies by 0.07 (root mean squares; 3 and 5% of the gap). From each method's conduction edge, 29 levels lay on average 0.57 eV higher in r²SCAN than in the RPA with G₀W₀'s edge, and 0.40 higher in HSE06 (19 and 14% of G₀W₀'s gap). DD-PBE0's and HISS's differed from the RPA's by 2 and 5% of it (root mean squares), though their gaps are 17% wider. Where the ionised vacancy barely stays at its site, how far it settles depends on the search. ", "lab_check": "We found no measured thermodynamic level or formation energy of this defect in an amorphous film, so those and their trends with composition are unchecked. In crystalline ZnO, each method makes the vacancy deep, with no stable +1 charge, as is observed. Its filled level's depth there was 32% (1.0 eV) less than its absorption peak's energy in HSE06, which misses our bar of 0.8 eV, and 9 to 11% less in DD-PBE0 and HISS. With no bar set, 53 neutral vacancies' filled levels in amorphous InGaZnO₄ were compared with the mean optical depths of states in two sorts of transistor, which were put down to vacancies only by comparison with DFT. On average HSE06's were 17 and 31% too shallow, DD-PBE0's 36 and 13% too deep, and HISS's within 15%. HSE06's gap of amorphous InGaZnO₄ is 21% under measured ones, and DD-PBE0's and HISS's are 8 to 9% over.", "cell": {"atoms": "In12 Ga36 Zn24 O96", "side_Å": 12.82, "film's_density_g/cm³": 5.48}, "site": "cell 1, site 112 (Ga2Zn), an O that was chosen at random, apart from its cell's others, but its defect then led to a lower form of the cell, in which it needn't be a typical one", "that_O_in_the_perfect_film": {"its_metals_(and_how_many_O_each_has)": "Ga at 1.82 Å (4 O), Ga at 1.83 Å (4 O), Zn at 2.09 Å (4 O)", "Bader_charge_e": -1.31, "electron's_potential_energy_over_the_mean_at_O_eV": 0.16}, "cell's_gap_eV": {"r²SCAN": 1.55, "HSE06": 2.71, "DD-PBE0": 3.85, "HISS": 3.64, "HSE06, relaxed": 2.79}, "calculated_static_permittivity_in_the_correction": 11.3, "charges": [{"charge": "+2", "starting_structures": "27, of which 4 went to another place or bonding", "film's_change": {"furthest_move": "Ga by 1.35 Å", "move_over_0.5_Å": "1 Ga and 1 Zn", "bonds_made": "1 Ga–O"}, "atoms_within_3.5_Å_xyz": "Ga -0.87 0.05 2.14; Zn 2.01 -1.80 -0.07; O 0.87 -0.24 2.55; O 0.44 -2.90 0.01; O 2.42 -0.74 -1.57; O -1.69 -1.55 1.96; O -0.65 2.87 -0.97; O -0.38 0.90 -3.00; Ga -1.64 1.79 -2.03; O -2.07 -2.04 -1.35; O -1.68 1.63 2.20; Ga -0.53 -3.02 -1.56; Zn -1.77 2.93 0.67", "of_which_the_images'_correction_in_r²SCAN_eV": 0.45, "a_lower_form_one_hop_away": {"hop": "the vacancy moves", "barrier_in_r²SCAN_eV": 0.44, "notes": ["This site's list of hops leaves it out, as its search keeps only one for each place and each highest saddle.", "As an exception, this one was undone too, in r²SCAN at the lower cutoff, which showed no gain of the film's own of over 0.05 eV."]}}, {"charge": "+1", "starting_structures": "6, of which 1 gave electrons to the conduction band", "trapped_electrons": {"of_the_highest_filled_level": "Ga with 3 O has 22% (and gains 0.41 e), Ga with 3 O has 21% (and gains 0.35 e)", "closest_of_those_metals": "Ga–Ga at 3.02 Å, against 3.10 in the perfect film"}, "film's_change": {"furthest_move": "Zn by 0.67 Å", "move_over_0.5_Å": "1 Zn"}, "trapped_electrons'_Kohn–Sham_level_eV": {"r²SCAN": -1.47, "HSE06": -2.18, "DD-PBE0": -3.23, "HISS": -2.89, "HSE06, relaxed": -2.11}, "of_which_the_images'_correction_in_r²SCAN_eV": 0.14}, {"charge": "0", "starting_structures": "28", "trapped_electrons": {"of_the_highest_filled_level": "Ga with 3 O has 12% (and gains 0.65 e), Ga with 3 O has 11% (and gains 0.56 e)", "closest_of_those_metals": "Ga–Ga at 2.57 Å, against 3.10 in the perfect film"}, "film's_change": {"furthest_move": "Zn by 0.91 Å", "move_over_0.5_Å": "2 Zn", "bonds_broken": "2 Zn–O", "bonds_made": "1 In–O and 1 Zn–O"}, "atoms_within_3.5_Å_xyz": "Ga -0.74 0.14 1.35; Ga -0.97 1.04 -1.04; O 0.82 -0.19 2.44; Zn 2.00 -1.74 -0.02; O 0.44 -2.81 0.00; O -1.61 -1.48 1.86; O -0.35 0.79 -2.80; O 2.41 -0.76 -1.57; O -0.58 2.89 -0.86; O -1.77 1.59 2.07; O -2.06 -2.00 -1.40; Ga -0.52 -2.98 -1.57", "trapped_electrons'_Kohn–Sham_level_eV": {"r²SCAN": -1.55, "HSE06": -2.34, "DD-PBE0": -3.37, "HISS": -3.0, "HSE06, relaxed": -2.36}}], "stable_charge_at_the_conduction_edge,_before_any_hop": {"r²SCAN": "0", "HSE06": "0", "DD-PBE0": "0", "HISS": "0", "HSE06, relaxed": "0"}, "those_methods_agree_on_it": true, "notes": ["Adding this defect and undoing it lowered the cell by 0.34 eV in r²SCAN, so the search began again from the lower cell, in which the chosen O may have moved, and all values are counted from that.", "At charge +1, the program warns of unconfirmed_state in HSE06, DD-PBE0, HISS and relaxed HSE06.", "In r²SCAN, the other charge is the stable one after that hop."], "note_on_the_runs": "A run of rough relaxations has up to four, with the time of all and the steps of the longest.", "run_times": ["rough r²SCAN relaxations of a search, in our DFT code, 99 runs (167 to 168 atoms): 46 to 868 s each on 8 vCPUs (AMD EPYC, Intel Xeon).", "relaxations with a learned potential, and not DFT, 6 runs (167 atoms): 5 to 9 s each on one shared H100.", "r²SCAN relaxation and single point, in our DFT code, 6 runs (167 to 168 atoms): 202 to 564 s each on 8 vCPUs (AMD EPYC).", "single points in HSE06, DD-PBE0, HISS, with the search for lower states, in our DFT code, 5 runs (167 to 168 atoms): 42 to 163 s each on one H200.", "HSE06 relaxation and single point, in our DFT code, 5 runs (167 to 168 atoms): 20 to 69 s each on one H200.", "rough r²SCAN relaxations of a search, in our DFT code, 11 runs (167 to 168 atoms): 125 to 851 s each on 4 vCPUs (AMD EPYC, Intel Xeon).", "the molecule O₂ in each method, in our DFT code (2 atoms): 68 s on one H200.", "r²SCAN force constants by finite differences, in our DFT code (168 atoms): 294 s on 8 vCPUs (AMD EPYC).", "r²SCAN saddle search and single point, in our DFT code (167 atoms): 239 s on 8 vCPUs (AMD EPYC).", "rough r²SCAN relaxations of a search, in our DFT code (168 atoms): 8 s on one H200.", "single points in r²SCAN, HSE06, DD-PBE0, HISS, with the search for lower states, in our DFT code (168 atoms): 128 s on one H200.", "single points in HSE06, with the search for lower states, in our DFT code (168 atoms): 40 s on one H200.", "r²SCAN relaxation and single point, in our DFT code (168 atoms): 15 s on one H200."]}